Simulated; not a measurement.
{"formula": "AgFeSe2", "space_group": "I-42d", "property": "a magnetic insulator's quasiparticle gap, and each spin's band edges", "method": {"name": "spin-polarised G₀W₀, starting from the crystal as relaxed in r²SCAN", "program": "VASP 6.6.1; our DFT code", "settings": {"start": "r²SCAN"}, "as_run": ["G₀W₀ from r²SCAN, by VASP, on its structure and magnetic order from r²SCAN, with the screening's full dependence on frequency and without spin–orbit coupling or phonons.", "The shifts are those of like states in self-consistent r²SCAN+U, at the edges' k-points and others near them in energy. That run has a U of 4 eV, starts from the collinear filling of the d orbitals, and tries no other."], "by_quantity": ["band gap, least direct gap: G₀W₀ from r²SCAN", "band gap: G₀W₀ from r²SCAN with spin–orbit coupling"], "spin_orbit_shift_from": {"band gap": "r²SCAN+U"}, "in_general": "One step of many-body perturbation theory corrects each spin's band edges, in the ground state's magnetic order. Multiplets and phonons are left out, as is spin–orbit coupling unless named. Against 15 magnets' measured, mostly optical gaps, G₀W₀ from r²SCAN missed by 0.35 eV on average. From HSE06 it was near for Mn²⁺, and otherwise 0.8–1.8 eV too wide. In one more, nearly gapless in r²SCAN, both were far too narrow. VASP calculates every self-energy. Our own scripts extrapolate its results in mesh and basis, carry the basis's effect from state to state by a fit, interpolate between k-points, and add spin–orbit shifts from r²SCAN+U, or else PBEsol+U.", "caveats": ["In tests on several magnets, a second GW code with other pseudopotentials gave gaps up to 0.6 eV wider or narrower, which the stated numerical error doesn't cover."]}, "caution": "Some of these results are doubtful; see the notes after them.", "structure": {"cell": {"a": 5.924, "c": 10.952}, "sites": [["Ag", "4a", 0, 0, 0], ["Fe", "4b", 0, 0, 0.5], ["Se", "8d", 0.2891, 0.25, 0.125]], "relaxed_in": "r²SCAN", "starting_structure": "a calculated one from the Alexandria database"}, "values": {"band_gap_by_G₀W₀_from_r²SCAN_in_eV": 1.28, "least_direct_gap_within_one_spin_by_G₀W₀_from_r²SCAN_in_eV": 1.57, "splitting_of_the_conduction_edge_between_the_spins_by_G₀W₀_from_r²SCAN_in_eV": 0, "splitting_of_the_valence_edge_between_the_spins_by_G₀W₀_from_r²SCAN_in_eV": 0, "edges_in_opposite_spins_by_G₀W₀_from_r²SCAN": false, "band_gap_of_the_r²SCAN_run_from_which_G₀W₀_starts_in_eV": 0.66, "margin_from_the_conduction_edge_up_to_the_lowest_empty_d_level_by_G₀W₀_from_r²SCAN_in_eV": 0, "band_gap_by_G₀W₀_from_r²SCAN_with_spin–orbit_coupling_in_eV": 1.22, "splitting_of_the_conduction_edge_between_the_spins_by_G₀W₀_from_r²SCAN_with_spin–orbit_coupling_in_eV": 0, "margin_from_the_conduction_edge_up_to_the_lowest_empty_d_level_by_G₀W₀_from_r²SCAN_with_spin–orbit_coupling_in_eV": 0}, "notes_on_the_results": {"notes": ["G₀W₀ from r²SCAN, by VASP, on its structure and magnetic order from r²SCAN, with the screening's full dependence on frequency and without spin–orbit coupling or phonons.", "Band gap by G₀W₀: 1.28 eV, indirect, from the zone-boundary point k = (0.5, 0.5, 0) to the zone-boundary point k = (0, 0, 1). The least direct gap is 1.57 eV, at the zone-boundary point k = (0.5, 0.5, 0). Here k is in the reciprocal axes of the conventional cell.", "By their charge within the atoms' spheres, the states at the top are 42% Se p and 17% Ag d, and those at the bottom 77% Fe d. In these runs r²SCAN's own gap is 0.66 eV. The electrons' permittivity ε∞, in the RPA on r²SCAN's orbitals, is 11.2 on the finest mesh, and 12.8 on the one before. The quasiparticles' weights Z are 0.72 at the top and 0.59 at the bottom.", "Convergence: meshes of 4, 16 and 27 k-points, with the screening and the empty bands cut off at 100 eV, put the two edge states 1.62 eV apart. Extrapolating the mesh changes that by +0.03 eV, and extrapolating the basis by −0.38 eV. These steps are numerical, and only their sum is G₀W₀'s gap. The basis's effect was found on a coarse mesh, with cutoffs of up to 400 eV, and carried to these states by a fit on their orbitals. The gap's numerical error is about ±0.09 eV, mostly from the k-mesh.", "With spin–orbit coupling and the spins along c, the gap is 1.22 eV. The shifts are those of like states in self-consistent r²SCAN+U, at the edges' k-points and others near them in energy. That run has a U of 4 eV, starts from the collinear filling of the d orbitals, and tries no other."], "on_the_method": {"caveats": ["With a weight Z as low as 0.59 the one-step correction is unreliable, which the numerical error doesn't cover.", "The gap's numerical error is about ±0.09 eV, mostly from the k-mesh."], "uncertainty_of_the_calculation": {"band gap": "0.09 eV"}}}, "run_times": {"this_calculation": ["Our DFT code, r²SCAN single point with band energies (8 atoms, 200 k-points, bands at 7 k-points, spin-polarised): 29 s on 4 vCPUs (AMD EPYC)."]}}